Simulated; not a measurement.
{"formula": "PbSO4", "space_group": "Pnma", "property": "relaxed structure and ground state", "method": {"name": "r²SCAN+rVV10", "program": "dft", "spin_orbit_shift_from": {"band gap": "r²SCAN+rVV10+SOC", "formation energy": "r²SCAN+rVV10+SOC"}, "in_general": "The crystal is relaxed with density functional theory in a plane-wave PAW code, using r²SCAN+rVV10, with spin. That is r²SCAN, a meta-GGA functional, with the nonlocal rVV10 term for dispersion forces. DFT starts from a learned potential's guess (PET-MAD or PET-OMat) where that lies near the starting structure, and from the starting structure too where the guess goes far. A few collinear magnetic orders are tried wherever a moment survives, and the relaxation keeps the starting symmetry unless such an order lowers it. All this is at 0 K, for perfectly ordered crystals, without zero-point energy, spin–orbit coupling or a Hubbard U."}, "structure": {"cell": {"a": 8.404, "b": 5.366, "c": 6.922}, "sites": [["Pb", "4c", 0.1867, 0.25, 0.1669], ["S", "4c", 0.0656, 0.25, 0.6838], ["O", "4c", 0.1987, 0.25, 0.5434], ["O", "4c", 0.4094, 0.25, 0.91], ["O", "8d", 0.081, 0.0247, 0.8094]], "relaxed_in": "r²SCAN+rVV10", "starting_structure": "a measured one from the Crystallography Open Database", "before_relaxation": {"space_group": "Pnma", "cell": {"a": 8.48, "b": 5.398, "c": 6.958}, "sites": [["Pb", "4c", 0.1878, 0.25, 0.1672], ["S", "4c", 0.0638, 0.25, 0.6837], ["O", "4c", 0.1928, 0.25, 0.5474], ["O", "4c", 0.4079, 0.25, 0.9047], ["O", "8d", 0.0809, 0.0253, 0.809]]}}, "values": {"volume_Å3_per_atom": 13.01, "density_g_per_cm3": 6.45, "formation_energy_eV_per_atom": -1.642, "cohesive_energy_eV_per_atom": 4.57, "band_gap_eV": 4.72, "least_direct_gap_eV": 5.0, "formation_energy_with_spin_orbit_eV_per_atom": -1.577, "band_gap_with_spin_orbit_eV": 4.18, "magnetic_order": "none"}, "measured": ["Measured at an unlisted temperature: a = 8.480 Å, b = 5.398 Å and c = 6.958 Å (Antao, American Mineralogist, 2012; COD 9015524). The relaxed volume is 2.0% smaller. In the measured cell, the relaxed fractional coordinates put every atom within 0.06 Å of its measured place."], "notes_on_the_results": {"notes": ["Relaxed PbSO₄: space group Pnma, 24 atoms in the primitive cell, 13.01 Å³ per atom, 6.45 g/cm³", "Neighbours: Pb has 10 O at 2.58 to 2.98 Å [2 more O at 3.27 Å]. S has 4 O (1 at 1.46, 1 at 1.48 and 2 at 1.49 Å). O1 has 1 S at 1.48 Å and 3 Pb (1 at 2.61 and 2 at 2.98 Å). O2 has 1 S at 1.46 Å and 1 Pb at 2.58 Å (S–O–Pb 163°). O3 has 1 S at 1.49 Å and 3 Pb (1 at 2.64, 1 at 2.69 and 1 at 2.89 Å).", "Formation energy: −1.642 eV per atom, from fcc Pb (space group Fm-3m), orthorhombic S₈ (space group Fddd) and O₂ molecules.", "Magnetism: no moments survive from a start with parallel spins.", "Band gap (r²SCAN+rVV10): 4.72 eV, indirect, from a point near k = (0, 0.2, 0) to the zone-boundary point k = (0, 0.5, 0.5). The least direct gap is 5.00 eV, at the zone-boundary point k = (0, 0.5, 0.5). Here k is in the reciprocal axes of the conventional cell.", "Band gap in r²SCAN+rVV10, with spin–orbit coupling: 4.18 eV, against 4.72 eV without it. With it the least direct gap is 4.43 eV.", "In r²SCAN+rVV10 the coupling raises the formation energy by 0.065 eV per atom, to −1.577."]}, "run_times": {"this_calculation": ["r²SCAN+rVV10 single point (24 atoms, 36 k-points, spin-polarised): 15 s on 16 vCPUs (AMD EPYC).", "r²SCAN+rVV10 single point (24 atoms, 24 k-points): 26 s on 4 vCPUs (AMD EPYC).", "r²SCAN+rVV10 relaxation, 2 runs (24 atoms): 14 s (120 k-points, 2 steps) and 55 s (36 k-points, 12 steps) on 16 vCPUs (AMD EPYC).", "r²SCAN+rVV10 single point with band energies, 2 runs (24 atoms, 36 k-points): 10 s (bands at 74 k-points) and 14 s (bands at 29 k-points) on 16 vCPUs.", "r²SCAN+rVV10 single point with band energies (24 atoms, 36 k-points, bands at 10 k-points): 32 s on 4 vCPUs (AMD EPYC).", "r²SCAN+rVV10+SOC single point with band energies, 2 runs (24 atoms, 24 k-points): 35 s (bands at 13 k-points) and 4.6 min (with a search for the band edges over many further k-points) on 16 vCPUs (AMD EPYC).", "Together these used 1.9 vCPU-hours."]}}